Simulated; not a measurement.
{"formula": "ZnAuO2", "space_group": "P-1", "property": "refractive index and optical absorption", "method": {"name": "r²SCAN by independent particles, moved to HSE06's gap, without excitons, local fields, phonons or spin–orbit coupling", "program": "dft", "known_error": "In our tests on 54 crystals with direct gaps over 1.2 eV, it missed the refractive index measured below the gap by 3% on average, while Abbe numbers were about a quarter too high, and absorption near the edge was often only half the measured."}, "notes": ["If p, d or f levels of Au form a band edge, spin–orbit coupling mixes them, which can brighten a weak or forbidden transition, though not one that parity forbids, and can shrink the spread between polarisations.", "The onsets share the error of HSE06's gap. In our one test on a compound with trivalent Cu, Ag or Au, the mixed-valent AgO, HSE06's gap was a few tenths of an eV narrower than the measured one, though it often overstates other metals' gaps between d levels.", "Coordinates of k are in the reciprocal axes of the conventional cell.", "The remaining notes are on the crystal's structure and ground state.", "The gap of an oxide of Zn, Cd, In or tetravalent Sn in r²SCAN is often half the real one."], "caution": "Some of these results are doubtful; see the notes after them.", "values": {"refractive_index_at_long_wavelengths": 2.54, "electronic_permittivity": 6.43, "refractive_index_at_589_nm": 2.83, "refractive_index_at_589_nm_by_polarisation": {"at 35° from a": 2.41, "at 32° from b": 2.81, "at 31° from c": 3.2}, "birefringence_at_long_wavelengths": 0.406, "birefringence_at_589_nm": 0.787, "abbe_number": null, "onset_of_direct_absorption_at_1_per_μm_eV": 2.15, "onset_above_band_gap_eV": 0.45, "onset_of_direct_absorption_at_10_per_μm_eV": 3.13, "direct_absorption_at_589_nm_per_μm": 0, "efficiency_of_an_ideal_solar_cell_0.5_μm_thick_by_direct_absorption_percent": 14.3}, "structure": {"cell": {"a": 3.8, "b": 5.237, "c": 5.85, "alpha": 110.36, "beta": 108.85, "gamma": 97.42}, "sites": [["Zn", "2i", 0.2232, 0.774, 0.5128], ["Au", "1a", 0, 0, 0], ["Au", "1e", 0.5, 0.5, 0], ["O", "2i", 0.1253, 0.6533, 0.7833], ["O", "2i", 0.3682, 0.2042, 0.6325]], "relaxed_in": "r²SCAN", "starting_structure": "a calculated one from the Alexandria database"}, "ground_state": {"method": "r²SCAN", "program": "dft", "energy_above_hull_meV_per_atom": 86, "magnetic_order": "none"}, "notes_on_the_results": {"notes": ["Every transition is moved up by 0.86 eV, which makes the least direct gap 2.13 eV, as in HSE06. The band gap in HSE06 is 1.70 eV, and without phonons nothing is absorbed between the two.", "The transition across r²SCAN's least direct gap, at a point near k = (0.21, −0.24, 0.28), is weak: its Kane energy 2|p|²/m is 0.62 eV, as a mean over polarisations. The first transition at that point whose mean Kane energy is 1 eV or more lies 1.54 eV higher.", "Some polarisation reaches 1 per μm at 2.13 eV, and at 2.76 eV all of them do, a spread of 0.62 eV. The first polarisation lies at 26° from c and the last at 18° from b, 87° apart.", "Up to 9 eV, the mean ε₂, smoothed by 0.1 eV, has peaks of 7.5 at 4.1 eV and 8.7 at 6.0 eV.", "The mean index rises by 0.1776 from 656 to 486 nm, for an Abbe number of 10.3, which doesn't count, since the crystal absorbs at or near those wavelengths.", "Sunlight (AM1.5G) offers 22.4 mA/cm² above the band gap of 1.70 eV, of which a film 500 nm thick on a mirror, with no reflection at its front, absorbs 11.2 by direct transitions. With only the radiative loss of a perfect absorber with that gap, a film's efficiency would be 14.3%. With so indirect a gap a real film also absorbs with a phonon's help, as silicon does, and could be far more efficient.", "Spin–orbit coupling, which is left out, narrows the least direct gap by 0.06 eV, and may move the onsets by as much. The absorption at 589 nm could then be much stronger.", "In hindsight, the test on AgO probably shows no error of HSE06's."]}, "run_times": {"this_property": ["HSE06 single point with band energies (8 atoms, 175 k-points, bands at 7 k-points): 36 s on 16 vCPUs (Intel Xeon).", "r²SCAN single point with independent-particle optics (8 atoms, 324 k-points, 66 bands, k·p interpolation between the k-points): 55 s on 4 vCPUs (Intel Xeon).", "r²SCAN single point with independent-particle optics (8 atoms, 324 k-points, 1 k-point for the optics, 11 empty bands): 40 s on 4 vCPUs (Intel Xeon).", "Together these used 16 vCPU-minutes."]}}